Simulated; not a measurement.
{"formula": "Gd3OsO7", "space_group": "Amm2", "property": "band gap", "method": {"name": "HSE06, without phonons or spin–orbit coupling", "program": "dft", "known_error": "In our one test on a magnet of a 4d or 5d metal HSE06's gap was about 2 eV wider than the measured one, and in 44 magnetic insulators of 3d metals it missed by 0.7 eV on average."}, "notes": ["The least direct gap is taken within one spin.", "Spin–orbit coupling, which is left out, may change this gap.", "Coordinates of k are in the reciprocal axes of the conventional cell.", "The remaining notes are on the crystal's structure and ground state.", "The magnetic orders were compared without spin–orbit coupling, which is strong on Os, and can change which is lowest.", "r²SCAN can choose the wrong magnetic order, or give one to a crystal that really has none."], "caution": "The crystal's structure or ground state is in some doubt; see the notes after the results.", "structure": {"cell": {"a": 7.419, "b": 10.627, "c": 7.418}, "sites": [["Gd", "4c", 0.2484, 0, 0], ["Gd", "4d", 0, 0.2243, 0.3165], ["Gd", "4e", 0.5, 0.2307, 0.7282], ["Os", "4c", 0.251, 0, 0.525], ["O", "2a", 0, 0, 0.4508], ["O", "2b", 0.5, 0, 0.6043], ["O", "4d", 0, 0.1337, 0.0443], ["O", "4e", 0.5, 0.132, 0.9978], ["O", "8f", 0.2148, 0.126, 0.718], ["O", "8f", 0.2869, 0.1283, 0.3416]], "relaxed_in": "r²SCAN", "starting_structure": "a calculated one from the Materials Project"}, "values": {"band_gap_eV": 2.32, "gap_type": "indirect", "valence_top_at": "zone-boundary point k = (0, 0.5, 0.5)", "conduction_bottom_at": "Γ", "least_direct_gap_eV": 2.51, "least_direct_gap_at": "zone-boundary point k = (0, 0.5, 0.5)", "band_gap_with_spin_orbit_eV": null}, "ground_state": {"method": "r²SCAN", "program": "dft", "energy_above_hull_meV_per_atom": 0, "band_gap_eV": 1.1, "band_gap_with_spin_orbit_eV": 0.88, "magnetic_order": "ferrimagnetic", "kind_of_order_is_decided_in_this_method": false}, "notes_on_the_results": {"notes": ["Both edges belong to the majority spin.", "HSE06 with spin–orbit coupling isn't set up here for magnets. The change that the coupling makes in r²SCAN would leave a gap of 2.10 eV, but what it does to this partly filled shell there needn't hold in HSE06.", "The remaining notes are on the crystal's structure and ground state.", "The crystal's relaxation began in space group Cmcm with 22 atoms in the primitive cell, and didn't keep that symmetry.", "The magnetic order is undecided, since the lowest states are too close to rank with confidence."]}, "run_times": {"this_property": ["HSE06 single point with band energies (22 atoms, 36 k-points, bands at 9 k-points, spin-polarised): 2.8 min on 16 vCPUs (AMD EPYC)."]}}